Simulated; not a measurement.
{"formula": "LaCo3Sn2", "space_group": "P6_3/mmc", "property": "Mössbauer parameters", "of": {"nucleus": "119Sn"}, "method": {"name": "r²SCAN", "program": "dft", "known_error": "In our tests its isomer shifts missed 27 measured ones by 0.12 mm/s on average, and its splittings were typically a quarter off, and too large for tin(II)."}, "notes": ["The parameters are for atoms at rest. Velocities are for the γ ray of 23.87 keV. The splitting has the sign of eQVzz, for the excited level's tabulated quadrupole moment Q of −132 mb (Stone, IAEA, INDC(NDS)-0833, 2021).", "The hyperfine field rests on the calculated magnetic order, leaves out its orbital and dipolar parts, and isn't given as a value. At Sb in Pd₂MnSb it was 15% too large (Phys. Rev. C 13, OSTI 7362589).", "The isomer shift is against CaSnO₃ or SnO₂, from the density at the nucleus by a straight line that is fitted to the measured shifts of 27 sites. How well it ranks similar crystals hasn't been tested.", "Spin–orbit coupling is left out, which can move the gradients at and beside Sn. In our tests it moved some heavy elements' by next to nothing, and Bi's in Bi₂Se₃ by over half.", "The gradients are those of the magnetic state, whose order, uneven filling of the orbitals or slight distortion can give a site a gradient or an asymmetry that the structure's symmetry forbids.", "The remaining notes are on the crystal's structure and ground state.", "r²SCAN puts the magnetic metals Cr, Fe and Co too low in energy beside many of their compounds, so one that has been made can seem unstable, most of all where that element is among its competing phases.", "r²SCAN can give a metal moments that are too large, or that the real one lacks, and can choose the wrong order."], "caution": "The crystal's structure or ground state is in some doubt; see the notes after the results.", "values": {"sites": {"Sn": {"isomer_shift_mm_per_s": 1.76, "quadrupole_splitting_mm_per_s": 0.41, "Vzz_1e21_V_per_m2": -4.93, "asymmetry": 0, "Vzz_axis": "along c (towards a neighbouring Co)", "contact_hyperfine_field_T": null}}}, "structure": {"cell": {"a": 4.19, "c": 15.451}, "sites": [["La", "2b", 0, 0, 0.25], ["Co", "2a", 0, 0, 0], ["Co", "4f", "1/3", "2/3", 0.0525], ["Sn", "4f", "1/3", "2/3", 0.6112]], "relaxed_in": "r²SCAN", "starting_structure": "a guess, made by putting other elements into a known structure and scaling its cell"}, "ground_state": {"method": "r²SCAN", "program": "dft", "energy_above_hull_meV_per_atom": 184, "magnetic_order": "antiferromagnetic", "kind_of_order_is_decided_in_this_method": false}, "notes_on_the_results": {"notes": ["At Sn the calculation gives a contact hyperfine field of size 17.7 T.", "By Löwdin's projections, Sn's valence shell holds 1.43 s and 3.21 p electrons, of which the p orbital along the axis of Vzz holds 1.08 electrons, and the two across it 1.06 each on average. These counts move charge from anions to cations, so they compare only between sites with like neighbours, and to about 0.03 electron. In our tests an imbalance of under 0.2 electron followed the gradient poorly. In a few test crystals an s electron was worth about +3.6 mm/s of shift, and a p electron −0.4.", "The remaining notes are on the crystal's structure and ground state.", "The magnetic order is undecided, since the lowest states are too close to rank with confidence."]}, "run_times": {"this_property": ["r²SCAN single point with electric field gradients, 2 runs (12 atoms, spin-polarised): 50 s (576 k-points) and 83 s (1,125 k-points) on 16 vCPUs (Intel Xeon).", "r²SCAN single point (12 atoms, 576 k-points, spin-polarised): 51 s on 16 vCPUs (Intel Xeon).", "Together these used 49 vCPU-minutes."]}}